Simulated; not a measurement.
{"formula": "KTl2Cu2F7", "space_group": "I4/mmm", "property": "magnetic ordering temperature, exchange couplings and magnons", "method": {"name": "r²SCAN+U (U = 3 eV on Cu) fit to collinear orders' energies, with a classical Monte Carlo", "program": "The DFT code and UppASD 6.0.2", "known_error": "Our tests had too few crystals with such spins to give its error."}, "notes": ["The couplings are from the energies of collinear orders, with the relaxed crystal held. 13 runs were made, in cells of up to 24 atoms. The k-meshes have 32 to 64 points.", "The Curie–Weiss temperature is much rougher than an ordering temperature, and can have the wrong sign where couplings compete.", "With the same couplings, quantum spins S would have mean-field and Curie–Weiss temperatures (S + 1)/S times as large as these classical ones.", "With a U the couplings and magnons may still be too strong. Classical spins order too low, which can hide that in the temperature.", "The values leave out spin–orbit coupling.", "The remaining notes are on the crystal's structure and ground state.", "In our tests on five chlorides and bromides, the gap in r²SCAN with a U was up to 1.5 eV too narrow. We have tested no fluoride, whose gap may be several eV too narrow.", "r²SCAN+U can choose the wrong magnetic order, or give one to a crystal that really has none.", "Where Cu is beyond divalent, the gap and the moments can be false: r²SCAN with a U gave both to LaCuO₃, whose films are paramagnetic metals (Wang et al., arXiv:2504.07369, 2025)."], "caution": "Some of these results are doubtful; see the notes after them.", "structure": {"cell": {"a": 4.162, "c": 21.214}, "sites": [["K", "2a", 0, 0, 0], ["Tl", "4e", 0, 0, 0.1806], ["Cu", "4e", 0, 0, 0.4094], ["F", "2b", 0, 0, 0.5], ["F", "4e", 0, 0, 0.3209], ["F", "8g", 0, 0.5, 0.0892]], "relaxed_in": "r²SCAN+U (U = 3 eV on Cu)", "starting_structure": "a calculated one from the Alexandria database"}, "values": {"neel_temperature_K": null}, "ground_state": {"method": "r²SCAN+U", "program": "dft", "energy_above_hull_meV_per_atom": 15, "magnetic_order": "antiferromagnetic"}, "notes_on_the_results": {"notes": ["Without a U, this fit gave KCuF₃ five times its measured temperature, so with spins on Cu none of the figures below is given as a value.", "They are fitted to E = −Σ J e·e over pairs of unit vectors, so a positive J favours parallel spins. There are 6 couplings, out to 7.4 Å, which take in those of longer bonds. Of the couplings, 2 are too small to tell from none, and taken as none. The fit misses the energies by 0.07 meV per spin, where those energies span 24 meV per spin. The spins are Cu 1.0 μB, by the orders' net moments.", "The chief couplings in meV, each with the first atom's number of such neighbours and how their spins lie: Cu–Cu −19.7 (1 at 3.85 Å, opposed), −1.1 (4 at 4.16 Å, opposed), −0.14 (4 at 5.67 Å, parallel), −0.27 (4 at 5.89 Å, parallel).", "All of one atom's couplings add up to: Cu +22.3 meV. In such a sum each counts as positive where it favours this order. In the model, parallel spins lie 24 meV per spin above this order, with the structure held.", "In the model this order is stable against every small turn, so no spiral, canting or other order lies lower.", "In a classical Monte Carlo (UppASD) it orders at 6.3 K, against 86 K in mean field. In one direction its order has next to no stiffness, since its layers or chains are hardly coupled or since couplings cancel, and a lone layer or chain of such spins never quite orders. So the Monte Carlo's figure is only an estimate: the temperature at which the order spreads across the finite sample that was simulated, or across one of its layers. Whether and where the real crystal orders would depend on its anisotropy and on quantum fluctuations, which are left out. The Curie–Weiss temperature is −99 K for these classical spins.", "Magnons, by UppASD's linear spin-wave theory without anisotropy: their band is 33 meV wide, and long waves travel at 5.3 km/s in the fastest direction. The long waves' speed in the slowest direction couldn't be settled."]}, "run_times": {"this_property": ["r²SCAN+U single point, 9 runs (spin-polarised): from 9 s (12 atoms, 64 k-points) to 47 s (24 atoms, 32 k-points) on 4 vCPUs, summing to 3.4 min.", "r²SCAN+U single point, 4 runs (24 atoms, 36 k-points, spin-polarised): 7 to 29 s each on 16 vCPUs, summing to 56 s.", "UppASD, classical Heisenberg Monte Carlo temperature scan with the model's ground state and spin waves (4 spins and 26 couplings per cell, supercells of some thousands of spins): 34 s on 16 vCPUs (Intel Xeon).", "Together these used 38 vCPU-minutes."]}}